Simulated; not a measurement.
{"formula": "Mg3HgS4", "space_group": "P-43m", "property": "point defect", "of": {"defect": "interstitial S"}, "method": {"name": "HSE06 supercell at one k-point, with the atoms held where r²SCAN left them after a search in PBEsol, and corrected for its size", "program": "VASP 6.6.1, with our DFT code for the band gap and the permittivities, and pydefect 0.10.1 for the correction"}, "notes": ["Only its likeliest places were calculated, so a lower one may have been missed. Only the nearest neighbours are listed, so longer bonds may be left out.", "The remaining notes are on the crystal's structure and ground state.", "The gap in r²SCAN is typically 20 to 30% too narrow, by our tests."], "caution": "Some of these results are doubtful; see the notes after them.", "values": {"host_band_gap_eV": 2.98, "stable_charges": [2, 0], "transition_levels": [{"charges": "+2/0", "above_valence_band_eV": 0.83, "below_conduction_band_eV": 2.15}]}, "structure": {"cell": {"a": 5.724}, "sites": [["Mg", "3c", 0, 0.5, 0.5], ["Hg", "1a", 0, 0, 0], ["S", "4e", 0.2587, 0.2587, 0.2587]], "relaxed_in": "r²SCAN", "starting_structure": "a calculated one, made by putting other elements into a structure from the Materials Project or the Crystallography Open Database and relaxing it with the learned potential PET-OMat"}, "ground_state": {"method": "r²SCAN", "program": "our DFT code", "energy_above_hull_meV_per_atom": 34, "magnetic_order": "none"}, "notes_on_the_results": {"notes": ["Charges from +4 to −2 were calculated, in a supercell of 48 atoms whose images lie 9.9 Å apart. There, at one mean-value k-point, away from Γ, VASP relaxed 25 defect structures with PBEsol, and then, with r²SCAN, the best at each charge that the defect held. A relaxation stops, often at its first step in the second functional, once it is predicted to gain under 4 meV more in the first or 8 meV in the second, and that gain is counted. One that runs out of steps may have up to 50 meV left. The size correction (after Kumagai and Oba) uses a static permittivity of 8.5.", "VASP then ran HSE06 on six of the defect's structures and on the perfect cell, with the atoms held. Those are the states that were stable in r²SCAN or might become so, and the hybrid hasn't tested any other charge. The valence-band top is the perfect cell's highest level, moved by r²SCAN's step from its k-point to the true top, and the gap of 3.0 eV is HSE06's by our DFT code. These values leave out spin–orbit coupling, which narrows the ground state's gap by 0.02 eV.", "As the Fermi level rises through the gap, the defect's charge goes from +2 to 0. (+2/0) lies 0.83 eV above the valence-band top and 2.15 eV below the conduction-band bottom. It takes more than one electron at once (negative U), and there the charge +1 lies 0.19 eV higher. No negative state was found to be stable in the gap (though the crossing (0/−2) lies only 0.09 eV inside the conduction band).", "Counting from the valence-band top, the study from r²SCAN's energies, in the same gap, has (+2/0) at 0.78 eV.", "At a charge of 0, it has 1 S at 2.10 Å and 2 Mg at 2.39 to 2.56 Å, and one S atom has moved 1.1 Å away from it. At a charge of +2, it has 2 S at 2.06 to 2.13 Å and 1 Mg at 2.46 Å, and one Mg atom has moved 1.1 Å away from it.", "HSE06 often makes so wide a gap too narrow, by a few tenths of an eV or, in the widest, by over 2 eV, so levels may lie further from one edge or both than is given, and one just inside the true gap may be missed.", "Another form of this crystal is 4 meV per atom lower, so this one may be unstable to a distortion that this supercell can't hold."], "on_the_method": {"known_error": "This sort of defect wasn't checked systematically, but donors' levels deeper than 0.1 eV were 0.3 eV from measured ones on average, and anion vacancies' 0.5 eV."}}, "run_times": {"this_property": ["Our DFT code, r²SCAN single point (8 atoms, 54 k-points): 3 s on 4 vCPUs (AMD EPYC 9R45).", "Our DFT code, HSE06 single point with band energies (8 atoms, 54 k-points, bands at 2 k-points): 20 s on 16 vCPUs (AMD EPYC).", "Our DFT code, r²SCAN single point with band energies (8 atoms, 5×5×5 k-mesh, bands at 4 k-points): 5 s on 4 vCPUs (Intel Xeon 6975P-C).", "Our DFT code, r²SCAN DFPT Γ-point phonons, permittivity and Born charges with their ground state (8 atoms, 5×5×5 k-mesh, further k-points of its own for the field's response): 23 s on 16 vCPUs (AMD EPYC).", "pydefect, finite-size charge corrections, 37 runs: 2 to 3 s each on 4 vCPUs, summing to 80 s.", "Its runs, timed or not, include those on the perfect crystal, and the semilocal search for the defect's structures."]}}